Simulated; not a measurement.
{"formula": "Ca2NiIrSb2", "space_group": "Ibam", "property": "magnetic ground state among collinear orders", "method": {"name": "r²SCAN", "program": "dft", "known_error": "On metals of V to Ni other than oxides and halides in our tests, it told rightly whether a magnet has a net moment or is an antiferromagnet in 82 of 96, made strong magnets' net moments 14% too large on average, and gave moments to 13 of 22 that have no magnetic order. Its competing phases and elements may have used any of our builds. Put on one zero, their energies agreed within 0.13 meV per atom in nine of ten, but about one magnetic run in fifty ended in another state."}, "notes": ["The moments are spins alone, and a site's is that within a sphere whose radius is about 0.4 of its atom's shortest bond.", "The values with spin–orbit coupling rest on a further run, with no atom moved and the spins started along c. All the others leave it out.", "Plain r²SCAN's moments in the antiferromagnetic metals that we tested were about right where the measured ones are large, but 1 to 2 μB too high where those are about 2 μB or less. Plain r²SCAN also gives moments, small or large, to many metals that have no magnetic order."], "caution": "Some of these results are doubtful; see the notes after them.", "structure": {"cell": {"a": 6.152, "b": 14.169, "c": 6.146}, "sites": [["Ca", "8j", 0.2371, 0.3448, 0], ["Ni", "4a", 0, 0, 0.25], ["Ir", "4b", 0.5, 0, 0.25], ["Sb", "8j", 0.2331, 0.1066, 0]], "relaxed_in": "r²SCAN", "starting_structure": "a calculated one from the Alexandria database"}, "values": {"magnetic_order": "antiferromagnetic", "kind_of_order_is_decided_in_this_method": false, "net_moment_μB_per_formula_unit": 0.0, "site_moments_μB": {"Ni": [0.45, -0.45], "Ir": [0.17, -0.17]}, "with_spin_orbit": {"sizes_of_spin_moments_μB": {"Ni": 0.43, "Ir": 0.16}}, "without_it_on_the_same_k_points": {"sizes_of_spin_moments_μB": {"Ni": 0.45, "Ir": 0.17}}, "list_of_orders": [{"order": "the ground state's order (spins opposed in none of the Ni–Ni pairs at 3.07 Å, none at 6.15 Å and all of the Ir–Ni pairs at 7.08 Å)", "energy_meV_per_magnetic_atom": -1.6}, {"order": "parallel spins", "energy_meV_per_magnetic_atom": 0}, {"order": "spins opposed in half of the Ni–Ni pairs at 3.07 Å, half at 6.15 Å and half of the Ir–Ni pairs at 7.08 Å", "energy_meV_per_magnetic_atom": 4.5}, {"order": "spins opposed in all of the Ni–Ni pairs at 3.07 Å, none at 6.15 Å and all of the Ir–Ni pairs at 7.08 Å", "energy_meV_per_magnetic_atom": 7.7}]}, "ground_state": {"method": "r²SCAN", "program": "dft", "energy_above_hull_meV_per_atom": 95}, "notes_on_the_results": {"notes": ["By their coarse meshes of k-points, the list's energies can be several meV off.", "The magnetic order is undecided, since the lowest states are too close to rank with confidence. One of them has a net moment of 0.7 μB per formula unit, and the values are for another. Spins are parallel out to 6.88 Å, and opposed in all of the Ni–Ni pairs at 7.72 Å and in all at 8.31 Å. The spins form alternating (010) layers, 7.1 Å apart.", "This is the lowest state found from 18 collinear starts. The list's distances and energies, per Ni, are from rougher runs with fewer k-points, on the structure relaxed from parallel spins. With the full k-points, and relaxed only where that promised a gain, this state lies 1.3 meV per Ni below parallel spins. Relaxing this order promised next to no gain, so its structure is the one to which the parallel start relaxed. The list leaves out further states, from +7.6 up."]}}